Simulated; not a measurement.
{"formula": "Ni2PtAu", "space_group": "Pmmm", "property": "Bader charges", "method": {"name": "r²SCAN, with Bader's analysis of the density", "program": "our DFT code", "known_error": "In our tests on over 100 crystals, our DFT code's and VASP's mean charges of an element differed by 0.01 e in the median, and by about 0.3 e at most, in perchlorates, where our DFT code's match a calculation with all the electrons."}, "notes": ["A Bader charge is not an oxidation state: in a salt it's usually smaller, and in an alloy it also counts how the atoms share the space.", "Our own script averages the atoms' charges, and gives any maximum of the density on a bond between two like atoms of a non-metal or metalloid to those atoms.", "Electrons between the atoms, as in an electride, count as an atom's unless the density has a maximum there.", "The values leave out spin–orbit coupling.", "The remaining notes are on the crystal's structure and ground state.", "r²SCAN can give a metal moments that are too large, or that the real one lacks, and can choose the wrong order."], "structure": {"cell": {"a": 2.758, "b": 3.601, "c": 5.502}, "sites": [["Ni", "2q", 0, 0, 0.2324], ["Pt", "1f", 0.5, 0.5, 0], ["Au", "1h", 0.5, 0.5, 0.5]], "relaxed_in": "r²SCAN", "starting_structure": "a calculated one from the Alexandria database"}, "values": {"mean_charges_e": {"Ni": 0.39, "Pt": -0.45, "Au": -0.33}, "mean_basin_volumes_Å3": {"Ni": 10.4, "Pt": 16.6, "Au": 17.3}}, "ground_state": {"method": "r²SCAN", "program": "our DFT code", "energy_above_hull_meV_per_atom": 80, "magnetic_order": "ferromagnetic"}, "run_times": {"this_property": ["Our DFT code, r²SCAN single point with Bader charges (4 atoms, 3,900 k-points, spin-polarised): 50 s on 16 vCPUs (Intel Xeon)."]}}